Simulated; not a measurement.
{"series": "Sn in place of Si at the dislocations of Si", "what_changes": "the dislocation", "about": "These values are gathered from the members' own records, and the series may have further members that aren't given here. A pair of members is compared in the methods that have both. The methods disagree on it if two put it in opposite orders, each by more than any stated margin, and it's otherwise too close to tell if one is within that margin. Signs are counted likewise. A percentage is null where the mean size is within the margin. Agreement between methods doesn't show that they're right.", "quantities": [{"quantity": "the binding energy at the best place found, with the Fermi level at mid-gap unless a note says otherwise, in eV (positive for attraction)", "methods_and_checks": ["Plane-wave PAW DFT, on periodic arrays of dislocations 1 to 4 nm apart. r²SCAN relaxed the structures, and the other methods are single points. This kind of calculation missed its small check against measurements. In Si, r²SCAN binds neutral O 44% and neutral B 90% more strongly than measured, and neutral Au 53% more weakly, though measurements average over sites. A weaker check of sites, mostly against images of nitride alloys, passed with 9 of 10: in eight cases in GaN, AlN and diamond (four from one experiment) r²SCAN puts the solute on the observed side of the core, as its size alone would, and in GaN it picks the dislocation that gathers more Al, but not the one that gathers more Mg. Binding energies in other hosts, and the charge levels, are unchecked."], "members": [{"member": "30° Shockley partial", "r²SCAN": 0.33, "HSE06": 0.33, "dielectric-dependent r²SCAN hybrid": 0.33}, {"member": "90° Shockley partial (double period)", "r²SCAN": 0.5, "HSE06": 0.5, "dielectric-dependent r²SCAN hybrid": 0.51}, {"member": "90° Shockley partial (single period)", "r²SCAN": 0.48, "HSE06": 0.49, "dielectric-dependent r²SCAN hybrid": 0.49}, {"member": "Frank partial of interstitial type", "r²SCAN": 0.68, "HSE06": 0.69, "dielectric-dependent r²SCAN hybrid": 0.69}, {"member": "Frank partial of vacancy type", "r²SCAN": 0.69, "HSE06": 0.7, "dielectric-dependent r²SCAN hybrid": 0.7}, {"member": "perfect 60° dislocation (glide set)", "note": "In r²SCAN the clean cell would itself take up charge at that Fermi level, so the neutral line isn't the true reference there.", "r²SCAN": 0.81, "HSE06": 0.81, "dielectric-dependent r²SCAN hybrid": 0.82}, {"member": "Lomer edge dislocation", "note": "Its record lists doubts.", "r²SCAN": 0.99, "HSE06": 0.99, "dielectric-dependent r²SCAN hybrid": 1.0}, {"member": "perfect screw dislocation (glide set)", "r²SCAN": 0.31, "HSE06": 0.3, "dielectric-dependent r²SCAN hybrid": 0.31}], "agreement": {"margin": 0.03, "all methods": {"on_each_member's_sign": {"agree": 8, "disagree": 0}, "on_each_pair's_order": {"agree": 25, "disagree": 0, "too_close_to_tell": 3}}, "HSE06 against r²SCAN": {"on_each_member's_sign": {"agree": 8, "disagree": 0}, "on_each_pair's_order": {"agree": 25, "disagree": 0, "too_close_to_tell": 3}, "mean_difference": 0.0025, "mean_absolute_difference_as_percent_of_the_mean_size": 0.8, "mean_absolute_difference_in_changes_between_members_as_percent_of_their_mean_size": 2.8}, "dielectric-dependent r²SCAN hybrid against r²SCAN": {"on_each_member's_sign": {"agree": 8, "disagree": 0}, "on_each_pair's_order": {"agree": 25, "disagree": 0, "too_close_to_tell": 3}, "mean_difference": 0.0075, "mean_absolute_difference_as_percent_of_the_mean_size": 1.3, "mean_absolute_difference_in_changes_between_members_as_percent_of_their_mean_size": 1.5}}}]}